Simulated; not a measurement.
{"formula": "Mg2ZnO3", "space_group": "P-3m1", "property": "point defect", "of": {"defect": "Mg vacancy"}, "method": {"name": "r²SCAN supercell at one k-point, searched from several starting structures in PBEsol, corrected for its size, and set against HSE06's band edges", "program": "VASP 6.6.1, with our DFT code for the band edges and the permittivity, and pydefect 0.10.1 for the correction", "known_error": "This sort of defect wasn't checked systematically, but donors' levels deeper than 0.1 eV were 0.4 eV from measured ones on average, and anion vacancies' 0.6 eV, and localised holes were up to 0.8 eV too deep; formation energies were 0.5 eV off for Schottky and Frenkel pairs, nearly all in halides, and a like calculation of neutral oxygen vacancies was 0.8 eV off."}, "notes": ["Charges from +2 to −2 were calculated, in a supercell of 96 atoms whose images lie 10.4 Å apart. There, at one mean-value k-point, away from Γ, VASP relaxed 30 defect structures with PBEsol, and then, with r²SCAN, the best at each charge that the defect held. A relaxation stops, often at its first step in the second functional, once it is predicted to gain under 4 meV more in the first or 8 meV in the second, and that gain is counted. One that runs out of steps may have up to 50 meV left. The size correction (after Kumagai and Oba) uses a static permittivity of 12.3 to 14.2 by axis.", "At a charge of 0 or above, the vacancy's holes can bond the anions around it in many ways. So further starting structures brought those anions together, or moved one towards the empty site. The most promising new structures, if any, were also relaxed in r²SCAN, and count where it finds them clearly lower. A still lower one isn't ruled out.", "The remaining notes are on the crystal's structure and ground state.", "The gap in r²SCAN is typically 20 to 30% too narrow, by our tests."], "caution": "Some of these results are doubtful; see the notes after them.", "structure": {"cell": {"a": 2.991, "c": 7.307}, "sites": [["Mg", "2d", "1/3", "2/3", 0.3341], ["Zn", "1a", 0, 0, 0], ["O", "1b", 0, 0, 0.5], ["O", "2d", "1/3", "2/3", 0.8283]], "relaxed_in": "r²SCAN", "starting_structure": "a calculated one from the Materials Project"}, "values": {"host_band_gap_eV": 4.97, "stable_charges": null, "transition_levels": [{"charges": "0/-1", "above_valence_band_eV": null, "below_conduction_band_eV": null}, {"charges": "-1/-2", "above_valence_band_eV": 1.29, "below_conduction_band_eV": 3.68, "kind": "hole localised at the defect"}], "formation_energy_with_fermi_level_at_valence_band_top_eV": {"+2": 3.41, "0": null, "-1": 4.73, "-2": 6.02}, "formation_energy_with_fermi_level_in_mid_gap_eV": 1.05, "growth_for_these_energies": {"favours_the_defect": "most", "chemical_potentials_from_elements_at_0_K_eV": {"Mg": -4.85}, "in_equilibrium_with": ["the phases into which the crystal would decompose, in its place", "O₂ gas at 1000 K and 1 bar", "solid MgO from the Materials Project"]}, "opposite_growth": {"chemical_potentials_from_elements_at_0_K_eV": {"Mg": -2.67}, "in_equilibrium_with": ["the phases into which the crystal would decompose, in its place", "elemental Zn", "solid MgO from the Materials Project", "solid ZnO from the Materials Project"], "adds_to_formation_energy_eV": 2.17}, "unpaired_electrons": {"-1": 1, "-2": 0}, "capture_of_a_carrier": {"charge_before": -1, "captures": "electron", "zero_phonon_line_eV": 3.68, "relaxation_energy_eV": 1.21, "mean_phonon_energy_meV": 64, "huang_rhys_factor": 19.0, "classical_barrier_to_nonradiative_capture_eV": 1.26, "emission_peak_if_radiative_eV": 2.47, "emission_width_at_300_K_eV": 0.71}}, "ground_state": {"method": "r²SCAN", "program": "our DFT code", "energy_above_hull_meV_per_atom": 34, "magnetic_order": "none"}, "notes_on_the_results": {"notes": ["Aligned by the mean electrostatic potential, HSE06's valence-band top lies 0.92 eV below r²SCAN's, and its conduction-band bottom 0.17 eV above r²SCAN's, whose gap is 3.88 eV with the supercell's settings. Unless it is said below, a deep level stays put while those edges move, so its depth changes by that edge's shift.", "The level (0/−1) isn't given: a further hole may well be held like the one before it, but this method can't show how deeply. At the level (−1/−2) the hole is localised on a single O (one with 5 Mg neighbours). Its energy is taken from the orbital that it empties, in the distorted cell with that orbital filled, since r²SCAN would spread it out, and moves with the valence-band top from r²SCAN to HSE06.", "At a charge of −2, its 6 nearest O (at first 2.10 Å away) move about 0.15 Å outwards. At a charge of +2, one O atom nearby moves 1.8 Å, into the empty site, and then has 2 O at 1.50 Å. At a charge of −1 the defect has the localised hole. 74% of its orbital is on one O. The O's 5 bonds to Mg, of 1.99 to 2.06 Å, lengthen by between 0.08 and 0.18 Å.", "These energies put the crystal 34 meV per atom above its competing phases of other formulas, so it is taken as level with them, which narrows the chemical potentials' range or fixes them.", "At a charge of −1 the defect can capture an electron from the conduction-band bottom, which frees 3.68 eV. The atoms then move, by 1.4 amu^½ Å in mass-weighted distance, and give 1.21 eV to phonons, so the emission peaks at 2.47 eV. Of that relaxation, 0.44 eV is the correction for the cell's size, mostly for the ions' polarisation beyond it. The motion and its forces are only those within the cell. By the forces that set off that motion, the phonons' mean energy is 64 meV, and so the Huang–Rhys factor is 19. That makes the band 0.65 eV wide at half its height in the cold, and 0.71 eV at 300 K. The two states' parabolas cross 1.3 eV up, which is the classical barrier to capture without light. Any error in HSE06's gap passes into these energies. Stiff modes rule the phonons' mean energy, so the Huang–Rhys factor is a lower bound. In our tests in GaN, this method's emission peaks were 0.15 to 0.9 eV too low.", "These further numbers aren't settled. By r²SCAN's own states, at +2, +1, 0 and −2, without the trapped one, (+2/−2) lies 0.65 eV above the valence-band top.", "By this method a hole also traps itself in the perfect crystal, by 0.51 eV, so no more than the rest of its depth binds it to the defect. Whether a charge more positive than 0 is stable isn't known, since that turns on an energy that this method can't give.", "These numbers aren't settled, and are only for information. The charges that came out stable are +2, −1 and −2. With the Fermi level at the valence-band top, the formation energy came out at 4.57 eV or less at a charge of 0. A bound isn't a run's energy, but that of the next charge with a weakly bound carrier added. Counted from the valence-band top, the runs put the level (+2/−1) at 0.44 eV.", "O₂ is taken as no richer than at 1000 K and 1 bar, and all else is at 0 K. With the Fermi level less than 1.96 eV below the conduction-band bottom its energy is below zero, so it would form until it had pushed the Fermi level back.", "Only the nearest neighbours are listed, so longer bonds may be left out. HSE06 often makes so wide a gap too narrow, by a few tenths of an eV or, in the widest, by over 2 eV, so levels may lie further from one edge or both than is given, and one just inside the true gap may be missed. The edges' error also passes into the formation energies of charged states, and of those with a shallow or localised carrier.", "The remaining notes are on the crystal's structure and ground state.", "Learned potentials relaxed some other structures of this formula and put them higher, and DFT didn't calculate them, so one may still be lower."]}, "run_times": {"this_property": ["Our DFT code, r²SCAN single point (6 atoms, 243 k-points): 3 s on 4 vCPUs (AMD EPYC 9R45).", "Our DFT code, HSE06 single point with band energies (6 atoms, 147 k-points, bands at 3 k-points): 15 s on 16 vCPUs (AMD EPYC).", "Our DFT code, r²SCAN single point with band energies (6 atoms, 400 k-points, bands at 4 k-points): 3 s on 4 vCPUs (AMD EPYC 9R45).", "Our DFT code, r²SCAN DFPT Γ-point phonons, permittivity and Born charges with their ground state (6 atoms, 243 k-points, further k-points of its own for the field's response): 12 s on 4 vCPUs (AMD EPYC 9R45).", "pydefect, finite-size charge corrections, 27 runs: 2 to 4 s each on 4 vCPUs, summing to 61 s.", "Its runs, timed or not, include those on the perfect crystal, and any on an element, but not those behind its hull of competing phases."]}}